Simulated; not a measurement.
{"material": "amorphous SiO₂/largely crystalline HfO₂ with an oxide layer of 50% Al and 50% Eu", "family": "dipole layers between amorphous silica and largely crystalline hafnia", "design": {"dopant": "Eu", "codopant": "Al", "share": 50}, "added_cations_1e14_per_cm2": {"Al": 3.63, "Eu": 3.63}, "method": "Learned potentials made this structure. NEP89 quenched the two films, and PET-MAD relaxed them, and then, with every mass set to 25 u, melted the middle of the stack at 5000 K, held it at 3200 K for 4.5 ps, cooled it to 1400 K in 9 ps and then to 100 K, and relaxed it. r²SCAN in VASP at 420 eV (PAW, Γ point, dipole correction) then relaxed it for up to 12 steps, towards 0.12 eV/Å. Atoms tagged 0 stayed where the potentials put them, and those tagged 2 moved as one body. A threshold shift is the vacuum step of a blank, which is the same stack with a layer of HfO₂, less this stack's. The learned potential is poor for open 4f shells, so it melted Y in place of Eu, and only the DFT relaxation tells the two apart. There Eu is trivalent, with its 4f electrons held in the core, so their levels are left out of the gap. Our DFT code has no PAW file of Eu, Gd or Yb with 4f in the core, so VASP calculated these cells. The undoped ones are our DFT code's.", "check_against_measurements": "This method missed its check: for six elements, differences between mean shifts were 0.32 V off, where 0.25 was allowed and predicting no change gives 0.44. That supports a large change's direction, and not its size. The other quantities are unchecked. Measured with Al alone, in other stacks: +40 mV for each 10¹⁴/cm² (Suarez-Segovia et al., IEEE Electron Device Letters), and +0.12 V for 0.56 nm of its oxide (Zheng et al., IEEE Transactions on Electron Devices, 2022). No measured shift was compared for Eu.", "limits": "There is no silicon channel, gate metal or fixed charge, and the layer was put at the interface by hand. The potentials have no explicit long-range electrostatics. PET-MAD's energies favour large dipoles more than r²SCAN's do, so it probably exaggerates differences between layers. The slab's free faces can set its gap. The melt's height is fixed by an assumed volume for each oxide, which the added thickness mostly repeats.", "note": "This is one small glass. Its step scatters from glass to glass by 0.6 to 1.2 V, depending on the layer, so only the mean of many is a prediction. A state's shares are of its weight inside VASP's PAW spheres, and another division would give other shares.", "zero_of_the_shifts": "The blank only adds HfO₂ to HfO₂, which should shift nothing, yet its vacuum step lies 0.26 ± 0.05 V from that of the stack with no layer, for an unknown cause. So the zero of these shifts is unsure by about that much, and those from the blank were mostly more negative than the measured ones. This layer's mean shift is negative from the blank and positive from the stack with no layer, so the calculation doesn't show which way it moves a threshold.", "threshold_shift_of_all_cells_V": {"mean": -0.202, "standard_error": 0.072, "cells": 128, "mean_from_the_stack_with_no_layer": 0.062}, "r2SCAN": {"vacuum_step_hafnia_less_silica_eV": -1.744, "slab_gap_eV": 4.137, "highest_filled_state_shares": {"Si": 0.0, "O": 0.94, "Hf": 0.02, "Al": 0.0, "Eu": 0.04}, "lowest_empty_state_shares": {"Si": 0.0, "O": 0.14, "Hf": 0.86, "Al": 0.0, "Eu": 0.0}, "threshold_shift_V": 0.05, "largest_force_left_eV_per_angstrom": 0.084, "dopants": {"Al": {"effective_coordination_number": 4.35, "oxygen_bond_angstrom": 1.794, "share_of_its_oxygens_on_Si": 0.36, "share_of_its_oxygens_on_Hf": 0.43}, "Eu": {"effective_coordination_number": 5.09, "oxygen_bond_angstrom": 2.307, "share_of_its_oxygens_on_Si": 0.59, "share_of_its_oxygens_on_Hf": 0.5}}, "Si_O_Si_bridges": 42, "oxygens_on_one_Si": 12, "O_O_bonds": 0}, "structure_from_the_learned_potentials": {"cell_angstrom": [10.5, 10.5, 29.0], "elements": "Si O O O O O Si O O O O O Si Si O Si O O O Si O O O Si O Si Si Si O O Si Si O Si Si Si O O O Si Si O Si O O Si O O O O O Si O Si O O O O Si O Si O Si O O O O O O O O O O O O O O O Hf Hf O O O O O Hf Hf Hf Hf O O O O O O O Hf O Hf Hf O Hf O Hf Hf O O O O O Hf O O O O O O Hf O O O Hf O O Hf Hf O Hf O O Hf O Hf Hf O Hf O O O O O O Hf Hf Al O O O O O O O Al Eu O Eu Eu O Al O O Al O Eu", "tags": "11011111001111111000010010000111011000100000100000101010101000101110011111122212122121211121221121222221222111211212211212111112221221221112221111111111111111111111", "positions_angstrom": [[0.442, 2.472, 11.693], [2.781, 4.575, 13.118], [5.498, 1.942, 7.861], [4.972, 8.15, 12.041], [10.355, 1.876, 10.271], [3.549, 8.171, 9.881], [2.597, 6.906, 9.475], [1.222, 10.341, 16.641], [8.62, 5.064, 6.761], [3.021, 6.167, 8.067], [1.631, 1.541, 12.304], [7.8, 3.963, 11.407], [4.896, 8.787, 10.541], [6.784, 3.1, 12.346], [6.743, 7.46, 13.972], [10.048, 7.089, 12.702], [6.512, 6.185, 11.609], [2.45, 4.68, 5.858], [6.457, 4.384, 8.09], [3.416, 8.642, 6.322], [3.221, 0.674, 7.501], [8.094, 5.799, 9.408], [1.993, 8.897, 7.118], [6.089, 3.212, 7.039], [1.44, 7.445, 15.841], [8.752, 9.887, 7.383], [2.376, 6.126, 6.552], [6.188, 8.374, 7.873], [5.011, 3.895, 6.035], [3.657, 1.749, 9.977], [1.878, 5.161, 11.952], [4.584, 1.368, 11.269], [9.232, 0.253, 6.084], [7.89, 5.524, 10.995], [10.335, 7.088, 15.763], [0.744, 7.982, 7.645], [3.233, 3.182, 7.854], [9.786, 8.64, 7.556], [1.112, 7.539, 9.18], [7.53, 5.58, 7.877], [8.826, 3.444, 6.662], [0.48, 1.343, 7.701], [0.002, 1.269, 6.142], [3.533, 9.895, 5.292], [2.656, 5.837, 10.679], [3.462, 3.5, 6.254], [7.404, 2.807, 6.191], [4.726, 8.61, 7.255], [8.807, 0.345, 8.702], [3.287, 2.171, 5.348], [9.672, 6.764, 14.282], [3.953, 1.818, 8.403], [8.871, 0.461, 14.994], [2.821, 0.724, 5.895], [4.045, 1.416, 12.8], [9.991, 2.781, 5.735], [5.716, 2.512, 11.278], [9.069, 2.975, 8.204], [5.739, 6.933, 12.82], [6.768, 6.92, 7.455], [9.789, 1.638, 8.761], [0.836, 6.633, 6.714], [2.599, 1.034, 13.524], [7.237, 9.408, 7.209], [5.0, 10.36, 10.856], [0.904, 4.016, 11.361], [9.946, 2.533, 12.919], [3.229, 7.18, 5.641], [1.272, 0.677, 5.38], [9.177, 6.158, 11.729], [8.552, 7.132, 18.347], [6.101, 8.474, 9.495], [10.451, 1.933, 16.392], [8.869, 5.231, 20.044], [9.004, 3.71, 17.906], [10.052, 5.33, 23.659], [1.995, 5.336, 23.698], [7.563, 3.588, 21.89], [1.911, 1.821, 17.078], [0.847, 0.081, 23.279], [0.775, 8.706, 18.885], [10.089, 3.58, 21.702], [1.996, 8.83, 23.698], [3.928, 5.403, 16.273], [4.796, 5.342, 23.64], [10.141, 0.12, 19.546], [3.427, 8.835, 22.164], [10.162, 3.561, 19.561], [2.588, 5.131, 17.802], [5.961, 7.023, 17.897], [4.798, 1.842, 23.642], [8.936, 8.966, 20.051], [10.089, 7.082, 21.702], [4.838, 7.087, 21.682], [9.03, 1.808, 20.062], [6.883, 8.701, 16.252], [8.68, 5.338, 22.186], [0.867, 1.833, 18.961], [8.679, 1.838, 22.186], [0.847, 7.083, 23.281], [7.565, 7.09, 21.891], [6.088, 0.09, 23.274], [4.796, 8.84, 23.638], [2.437, 8.853, 17.419], [0.848, 3.582, 23.281], [2.309, 0.082, 21.88], [4.836, 3.585, 21.685], [6.039, 8.762, 19.684], [3.115, 7.101, 18.229], [3.541, 5.244, 19.901], [6.089, 3.589, 23.273], [6.316, 0.304, 18.282], [7.392, 1.875, 13.168], [7.236, 5.34, 23.703], [4.086, 1.807, 20.108], [2.311, 3.585, 21.883], [10.052, 8.838, 23.658], [7.388, 8.899, 18.202], [6.043, 5.468, 19.826], [1.998, 1.832, 23.698], [8.985, 0.005, 17.842], [6.089, 7.09, 23.27], [6.49, 3.413, 18.545], [3.427, 3.293, 18.043], [4.733, 7.111, 19.564], [5.572, 7.103, 15.866], [1.344, 3.875, 16.737], [3.428, 1.835, 22.166], [7.239, 1.841, 23.708], [7.561, 0.092, 21.892], [4.806, 3.63, 19.571], [7.236, 8.841, 23.704], [3.427, 5.337, 22.166], [4.717, 10.466, 19.502], [2.308, 7.085, 21.879], [8.679, 8.841, 22.184], [3.569, 8.847, 20.074], [0.798, 5.348, 19.133], [6.914, 5.442, 16.198], [4.836, 0.088, 21.685], [10.056, 1.832, 23.654], [10.087, 0.078, 21.699], [10.154, 7.086, 19.541], [7.392, 5.359, 18.362], [8.862, 1.984, 14.088], [2.45, 9.956, 13.756], [3.924, 8.366, 15.95], [9.69, 8.634, 12.637], [4.583, 6.448, 13.884], [3.324, 0.09, 17.983], [6.008, 2.786, 15.844], [1.131, 6.572, 12.587], [10.047, 3.851, 16.404], [2.776, 7.906, 14.11], [2.665, 1.909, 14.963], [7.374, 1.91, 17.306], [4.049, 3.846, 14.695], [6.183, 4.122, 13.537], [7.011, 4.03, 15.151], [10.024, 5.718, 16.525], [9.678, 8.586, 16.058], [10.008, 0.092, 16.326], [8.677, 3.402, 15.222], [8.311, 8.909, 14.36]]}, "structure_after_r2SCAN": {"cell_angstrom": [10.5, 10.5, 29.0], "elements": "Si O O O O O Si O O O O O Si Si O Si O O O Si O O O Si O Si Si Si O O Si Si O Si Si Si O O O Si Si O Si O O Si O O O O O Si O Si O O O O Si O Si O Si O O O O O O O O O O O O O O O Hf Hf O O O O O Hf Hf Hf Hf O O O O O O O Hf O Hf Hf O Hf O Hf Hf O O O O O Hf O O O O O O Hf O O O Hf O O Hf Hf O Hf O O Hf O Hf Hf O Hf O O O O O O Hf Hf Al O O O O O O O Al Eu O Eu Eu O Al O O Al O Eu", "tags": "11011111001111111000010010000111011000100000100000101010101000101110011111122212122121211121221121222221222111211212211212111112221221221112221111111111111111111111", "positions_angstrom": [[0.626, 2.393, 11.569], [2.847, 4.462, 12.99], [5.498, 1.942, 7.861], [4.924, 7.878, 11.93], [10.382, 1.792, 10.252], [3.495, 8.225, 9.83], [2.601, 6.915, 9.449], [1.299, 10.186, 16.424], [8.62, 5.064, 6.761], [3.021, 6.167, 8.067], [1.786, 1.379, 12.101], [7.982, 3.807, 11.115], [4.868, 8.709, 10.522], [7.011, 2.928, 12.077], [6.833, 7.322, 13.709], [10.155, 6.972, 12.501], [6.586, 5.994, 11.395], [2.45, 4.68, 5.858], [6.457, 4.384, 8.09], [3.416, 8.642, 6.322], [3.221, 0.674, 7.501], [8.227, 5.813, 9.309], [1.993, 8.897, 7.118], [6.089, 3.212, 7.039], [1.54, 7.408, 15.55], [8.752, 9.887, 7.383], [2.376, 6.126, 6.552], [6.188, 8.374, 7.873], [5.011, 3.895, 6.035], [3.708, 1.673, 9.97], [1.998, 5.049, 11.798], [4.688, 1.303, 11.209], [9.232, 0.253, 6.084], [8.009, 5.393, 10.841], [10.444, 7.022, 15.507], [0.744, 7.982, 7.645], [3.233, 3.182, 7.854], [9.786, 8.64, 7.556], [1.098, 7.508, 9.182], [7.53, 5.58, 7.877], [8.826, 3.444, 6.662], [0.48, 1.343, 7.701], [0.002, 1.269, 6.142], [3.533, 9.895, 5.292], [2.817, 5.827, 10.618], [3.462, 3.5, 6.254], [7.404, 2.807, 6.191], [4.726, 8.61, 7.255], [8.807, 0.345, 8.702], [3.287, 2.171, 5.348], [9.74, 6.668, 14.062], [3.953, 1.818, 8.403], [8.935, 0.386, 14.788], [2.821, 0.724, 5.895], [4.18, 1.507, 12.741], [9.991, 2.781, 5.735], [5.91, 2.323, 11.062], [9.069, 2.975, 8.204], [5.826, 6.69, 12.627], [6.768, 6.92, 7.455], [9.789, 1.638, 8.761], [0.836, 6.633, 6.714], [2.739, 0.914, 13.346], [7.237, 9.408, 7.209], [4.99, 10.236, 10.982], [1.105, 3.895, 11.11], [10.261, 2.552, 12.885], [3.229, 7.18, 5.641], [1.272, 0.677, 5.38], [9.264, 6.001, 11.61], [8.616, 6.926, 17.992], [6.09, 8.452, 9.492], [10.52, 1.774, 16.141], [8.898, 5.038, 19.692], [9.091, 3.597, 17.579], [10.079, 5.123, 23.262], [2.022, 5.129, 23.302], [7.59, 3.381, 21.494], [1.99, 1.648, 16.816], [0.874, -0.127, 22.882], [0.813, 8.498, 18.56], [10.116, 3.372, 21.305], [2.023, 8.622, 23.302], [4.046, 5.238, 16.106], [4.823, 5.135, 23.243], [10.223, -0.093, 19.198], [3.454, 8.628, 21.767], [10.222, 3.339, 19.22], [2.644, 4.948, 17.527], [6.058, 6.856, 17.609], [4.825, 1.634, 23.245], [8.964, 8.764, 19.685], [10.116, 6.875, 21.306], [4.865, 6.88, 21.285], [9.054, 1.607, 19.676], [6.995, 8.536, 15.981], [8.707, 5.13, 21.79], [0.93, 1.638, 18.701], [8.706, 1.631, 21.789], [0.874, 6.875, 22.884], [7.592, 6.882, 21.494], [6.115, -0.117, 22.877], [4.824, 8.632, 23.241], [2.532, 8.684, 17.136], [0.875, 3.374, 22.884], [2.336, -0.125, 21.484], [4.864, 3.378, 21.289], [6.068, 8.557, 19.372], [3.121, 6.91, 17.931], [3.586, 5.022, 19.532], [6.116, 3.382, 22.877], [6.425, 0.104, 18.007], [7.703, 1.708, 12.836], [7.264, 5.132, 23.306], [4.135, 1.608, 19.738], [2.338, 3.378, 21.487], [10.079, 8.631, 23.261], [7.461, 8.703, 17.942], [6.056, 5.264, 19.476], [2.025, 1.624, 23.301], [9.07, -0.204, 17.55], [6.116, 6.882, 22.874], [6.566, 3.227, 18.21], [3.492, 3.075, 17.685], [4.775, 6.916, 19.2], [5.708, 6.95, 15.615], [1.434, 3.701, 16.447], [3.455, 1.627, 21.77], [7.266, 1.634, 23.312], [7.588, -0.116, 21.495], [4.869, 3.419, 19.194], [7.263, 8.634, 23.307], [3.454, 5.13, 21.769], [4.794, 10.281, 19.144], [2.335, 6.878, 21.482], [8.706, 8.633, 21.788], [3.602, 8.672, 19.67], [0.848, 5.12, 18.858], [7.012, 5.279, 15.918], [4.863, -0.119, 21.288], [10.083, 1.624, 23.258], [10.114, -0.129, 21.302], [10.211, 6.854, 19.164], [7.443, 5.166, 18.061], [9.075, 1.896, 13.889], [2.703, 9.826, 13.483], [4.055, 8.168, 15.698], [9.858, 8.523, 12.365], [4.762, 6.132, 13.736], [3.446, -0.068, 17.619], [6.167, 2.616, 15.512], [1.211, 6.428, 12.415], [10.166, 3.756, 16.115], [2.95, 7.714, 13.79], [2.715, 1.725, 14.794], [7.565, 1.696, 16.998], [4.189, 3.633, 14.533], [6.404, 3.947, 13.243], [7.157, 3.896, 14.865], [10.24, 5.639, 16.291], [9.776, 8.518, 15.753], [10.101, -0.083, 16.06], [8.819, 3.334, 14.947], [8.362, 8.868, 14.022]]}, "run_times": ["melt and quench of 2 cells with the learned potential PET-MAD, 64 runs (164 atoms): 2,429 to 6,359 s each on 4 vCPUs (AMD EPYC, Intel Xeon).", "r²SCAN relaxation in VASP, 128 runs (164 atoms): 1,006 to 4,947 s each on 16 vCPUs (AMD EPYC, Intel Xeon).", "HSE06 single point in VASP, 4 runs (164 atoms): 1,212 to 1,855 s each on 16 vCPUs (AMD EPYC)."]}